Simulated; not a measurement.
{"formula": "Ba5SrO6", "space_group": "C2/m", "property": "point defect", "of": {"defect": "N on O's site", "site": ["O", "4i", 0.2611, 0, 0.7452]}, "method": {"name": "r²SCAN supercell at one k-point, searched from several starting structures in PBEsol, relaxed in VASP, given its energies by single points in our DFT code, corrected for its size, and set against HSE06's band edges", "program": "VASP 6.6.1 for the supercells' structures, with our DFT code for their energies, our DFT code for the band edges and the permittivity, our DFT code for the search for higher spins, and pydefect 0.10.1 for the correction", "known_error": "Twenty-four acceptors' levels were 0.26 eV from measured ones on average, and mostly too deep; formation energies were 0.5 eV off for Schottky and Frenkel pairs, nearly all in halides, and a like calculation of neutral oxygen vacancies was 0.8 eV off. All those tests but the oxygen vacancies' had VASP's energies for the supercells, and not our DFT code's. For those energies the cells weren't relaxed again in our DFT code, which would usually change the energies only slightly. A capture's relaxation and emission peak are more sensitive to that."}, "notes": ["The remaining notes are on the crystal's structure and ground state.", "The gap in r²SCAN is typically 20 to 30% too narrow, by our tests."], "caution": "Some of these results are doubtful; see the notes after them.", "structure": {"cell": {"a": 6.717, "b": 11.636, "c": 6.706, "beta": 109.49}, "sites": [["Ba", "2a", 0, 0, 0], ["Ba", "4g", 0, 0.3355, 0], ["Ba", "4h", 0, 0.1672, 0.5], ["Sr", "2d", 0, 0.5, 0.5], ["O", "4i", 0.2611, 0, 0.7452], ["O", "8j", 0.2415, 0.3398, 0.7439]], "relaxed_in": "r²SCAN", "starting_structure": "a calculated one from the Alexandria database"}, "values": {"host_band_gap_eV": 3.48, "stable_charges": null, "transition_levels": [{"charges": "+3/+1", "above_valence_band_eV": null, "below_conduction_band_eV": null}, {"charges": "+1/0", "above_valence_band_eV": null, "below_conduction_band_eV": null}, {"charges": "0/-1", "above_valence_band_eV": 2.23, "below_conduction_band_eV": 1.25}], "formation_energy_with_fermi_level_at_valence_band_top_eV": {"+3": null, "+2": null, "+1": null, "0": 1.19, "-1": 3.42}, "formation_energy_with_fermi_level_in_mid_gap_eV": 1.19, "growth_for_these_energies": {"favours_the_defect": "most", "chemical_potentials_from_elements_at_0_K_eV": {"N": -1.03, "O": -5.13}, "in_equilibrium_with": ["the phases into which the crystal would decompose, in its place", "N₂ gas at 1000 K and 1 bar", "solid BaO from the Materials Project", "solid Ba₁₂N₇ from our own calculations"]}, "unpaired_electrons": {"+3": null, "+1": 0, "0": 1, "-1": 0}, "capture_of_a_carrier": {"charge_before": -1, "captures": "hole", "zero_phonon_line_eV": 2.22, "relaxation_energy_eV": 0.78, "mean_phonon_energy_meV": 33, "huang_rhys_factor": 23.4, "classical_barrier_to_nonradiative_capture_eV": 0.67, "emission_peak_if_radiative_eV": 1.44, "emission_width_at_300_K_eV": 0.5}}, "ground_state": {"method": "r²SCAN", "program": "our DFT code", "energy_above_hull_meV_per_atom": 13, "magnetic_order": "none"}, "notes_on_the_results": {"notes": ["Charges from +3 to −1 were calculated, in a supercell of 48 atoms whose images lie 10.3 Å apart. There, at one mean-value k-point, away from Γ, VASP relaxed 22 defect structures with PBEsol, and then, with r²SCAN, the best at each charge that the defect held. A relaxation stops, often at its first step in the second functional, once it is predicted to gain under 4 meV more in the first or 8 meV in the second, and that gain is counted. One that runs out of steps may have up to 50 meV left. The size correction (after Kumagai and Oba) uses a static permittivity of 47 to 50 by axis. Of two sites it is on the one that is lowest at a charge of −1, by 0.04 eV in PBEsol. Its other charges were started only there, and on another site its levels may differ.", "Aligned by the mean electrostatic potential, HSE06's valence-band top lies 0.73 eV below r²SCAN's, and its conduction-band bottom 0.30 eV above r²SCAN's, whose gap is 2.45 eV with the supercell's settings. Unless it is said below, a deep level stays put while those edges move, so its depth changes by that edge's shift.", "The formation energies and levels are from single points in our DFT code with r²SCAN, at the same k-point, on the structures that VASP relaxed: the perfect cell's and the defect's at charges of +3, +2, +1, 0 and −1. The elements' energies are our DFT code's too, as the chemical potentials are. The structures, the spins, the orbitals that decide which states count and the relaxation that follows a capture are VASP's. So are r²SCAN's own gap and band edges above, and the energy by which the perfect crystal traps a carrier, which therefore compares only roughly with the energies here.", "At a charge of −1, it has 1 Sr at 2.67 Å and 5 Ba at 2.68 to 2.75 Å, where O had 1 Sr at 2.65 Å and 5 Ba at 2.71 to 2.83 Å. At a charge of 0, with one unpaired electron and 81% of the atoms' spin on one N, it has 5 Ba at 2.69 to 2.92 Å and 1 Sr at 2.74 Å, where O had 1 Sr at 2.65 Å and 5 Ba at 2.71 to 2.83 Å. At a charge of +3, with two unpaired electrons and 90% of the atoms' spin on one N and one O, it has 1 O at 1.27 Å and 4 Ba at 2.87 to 2.96 Å, where O had 1 Sr at 2.65 Å and 5 Ba at 2.71 to 2.83 Å (of which 1 Ba is now 3.14 Å away and 1 Sr is now 3.04 Å away), and one O atom has moved 2.5 Å towards the defect's site.", "At a charge of +1 it or the atoms near it can rearrange, but the best such structure that was found misses being stable by 0.75 eV where it comes nearest: it has 1 O at 1.42 Å, 4 Ba at 2.39 to 2.83 Å and 1 Sr at 2.57 Å, where O had 1 Sr at 2.65 Å and 5 Ba at 2.71 to 2.83 Å (of which 1 Ba is now 3.78 Å away), and lies 0.7 Å off the site, and one O atom has moved 3.0 Å towards the defect's site.", "These energies put the crystal 13 meV per atom above its competing phases of other formulas, which is within the functional's error, so it is taken as level with them, which narrows the chemical potentials' range or fixes them.", "Where a closed shell's last filled and first empty orbitals lay close in energy and were at least partly localised, our DFT code relaxed it in r²SCAN both without spin and as a triplet. For the charge of +3, where they lay 0.18 eV apart, the triplet was then relaxed in VASP too, and there it lies 0.87 eV lower than the closed shell, and so takes its place. No state with opposed spins and no net moment was sought.", "At a charge of −1 the defect can capture a hole from the valence-band top, which frees 2.22 eV. The atoms then move, by 3.0 amu^½ Å in mass-weighted distance, and give 0.78 eV to phonons, so the emission peaks at 1.44 eV. Of that relaxation, 0.45 eV is the correction for the cell's size, mostly for the ions' polarisation beyond it. The motion and its forces are only those within the cell. By the forces that set off that motion, the phonons' mean energy is 33 meV, and so the Huang–Rhys factor is 23. That makes the band 0.38 eV wide at half its height in the cold, and 0.50 eV at 300 K. The two states' parabolas cross 0.67 eV up, which is the classical barrier to capture without light. Any error in HSE06's gap passes into these energies. Stiff modes rule the phonons' mean energy, so the Huang–Rhys factor is a lower bound. The hole is taken from its band's edge, though by this method it first traps itself in this crystal, by 0.25 eV, which would lower the zero-phonon line by as much. In our tests in GaN, this method's emission peaks were 0.15 to 0.9 eV too low.", "The closed shell at a charge of +1 came out unstable beside a stable open one, from whose structure it wasn't started. So a lower form or spin of it may have been missed, and its energy and levels aren't settled.", "These numbers aren't settled, and are only for information. With the Fermi level at the valence-band top, the formation energy came out at 0.64 eV at a charge of +1.", "N₂ and O₂ are taken as no richer than at 1000 K and 1 bar, and all else is at 0 K. With the Fermi level near enough to the valence-band top, or less than 0.06 eV below the conduction-band bottom, its energy is below zero, so it would form until it had pushed the Fermi level back.", "No charge more positive than +3 was calculated, though it may reach one, so a level may be missing, and the formation energy too high. Each charge's spin was chosen at a k-point that splits degenerate levels, and in PBEsol unless another came close there or a triplet was run as above, so a higher one may be the true one. Only the nearest neighbours are listed, so longer bonds may be left out. HSE06 often makes so wide a gap too narrow, by a few tenths of an eV or, in the widest, by over 2 eV, so levels may lie further from one edge or both than is given, and one just inside the true gap may be missed. The edges' error also passes into the formation energies of charged states, and of those with a shallow or localised carrier.", "With two or more holes, this defect may have a lower structure than the search found, since the atoms around it can then bond or move in more ways than were tried. So the values that this is likeliest to change aren't given, and the others are for the structures that were found."]}, "run_times": {"this_property": ["Our DFT code, r²SCAN single point, 7 runs: from 8 s (12 atoms, 36 k-points) to 32 s (48 atoms, 1 k-point, spin-polarised) on 4 vCPUs (Intel Xeon), summing to 2.4 min.", "Our DFT code, HSE06 single point with band energies (12 atoms, 36 k-points, bands at 1 k-point): 40 s on 16 vCPUs (AMD EPYC).", "Our DFT code, r²SCAN single point with band energies (12 atoms, 100 k-points, bands at 4 k-points): 15 s on 4 vCPUs (Intel Xeon Platinum 8124M).", "Our DFT code, r²SCAN DFPT Γ-point phonons, permittivity and Born charges with their ground state (12 atoms, 4×4×4 k-mesh, further k-points of its own for the field's response): 95 s on 4 vCPUs (Intel Xeon 6975P-C).", "pydefect, finite-size charge corrections, 26 runs: 1 to 3 s each on 4 vCPUs, summing to 53 s.", "Our DFT code, r²SCAN relaxation of a supercell's atoms, to compare its spins, 2 runs (48 atoms, 1 k-point): 2.3 min (4 steps) and 8.0 min (spin-polarised, 9 steps) on 4 vCPUs (Intel Xeon).", "Its runs, timed or not, include those on the perfect crystal, and any on an element, but not those behind its hull of competing phases."]}}